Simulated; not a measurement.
{"formula": "Sr2PuO4", "space_group": "Pbam", "property": "relaxed structure and formation energy", "method": {"name": "r²SCAN", "program": "dft", "known_error": "On compounds of Pa to Cm in our tests, with or without rVV10, it missed over 50 measured formation enthalpies by 0.07 to 0.08 eV per atom and 147 volumes by 2.2% on average."}, "notes": ["A learned potential took the relaxation's first steps, and DFT finished it. No distortion of lower symmetry was looked for, except any that an order of spins or orbitals brings, so the crystal may be unstable against one.", "The values with spin–orbit coupling rest on a further run, with no atom moved and the spins started along c. All the others leave it out. With Pa to Cm we haven't tested the coupling's effect on the formation energy against measurement, and it can differ much between functionals and between programs.", "The hull is built from a list of measured and predicted phases of these elements, in the same method. Most of those were relaxed by a learned potential and then loosely by DFT, which in a few left the potential's cell as it was.", "In our tests the cohesive energies of Th to Cm missed by up to 1 eV per atom.", "The density takes Pu's mass number as 244.", "A label such as O1 counts that element's sites, in the structure's order.", "Our list of phases has no other structure of this formula, so none was compared.", "A partly filled 5f shell has several states in r²SCAN, and a calculation can end in one that is up to 0.1 eV per atom above the lowest, with another gap and another ranking of the magnetic orders.", "The moments on plutonium are the spins alone, without the orbital moment, which opposes the spin and is usually as large or larger. The real moments on plutonium, and their order, may be quite different, or they may vanish.", "Plutonium has no stable isotope, so this crystal is radioactive.", "Its gap is called direct or indirect in the zone of the magnetic cell, which is twice as large as the crystal's primitive cell and folds its bands. r²SCAN puts the filled 5f levels of plutonium too high and the empty ones too low, so the real gap may be much wider than r²SCAN's, as it was by 1.5 to 2 eV in our tests of three dioxides.", "r²SCAN can choose the wrong magnetic order, or give one to a crystal that really has none."], "structure": {"cell": {"a": 6.113, "b": 10.306, "c": 3.589}, "sites": [["Sr", "4g", 0.0639, 0.3205, 0], ["Pu", "2b", 0, 0, 0.5], ["O", "4g", 0.2243, 0.0453, 0], ["O", "4h", 0.1419, 0.8073, 0.5]], "relaxed_in": "r²SCAN", "before_relaxation": {"source": "a calculated one from the Open Quantum Materials Database", "space_group": "Pbam", "cell": {"a": 6.122, "b": 10.333, "c": 3.58}, "sites": [["Sr", "4g", 0.0636, 0.3209, 0], ["Pu", "2b", 0, 0, 0.5], ["O", "4g", 0.2283, 0.045, 0], ["O", "4h", 0.1419, 0.806, 0.5]]}}, "values": {"formation_energy_eV_per_atom": -3.273, "energy_above_hull_meV_per_atom": 0, "cohesive_energy_eV_per_atom": 5.87, "band_gap_eV": 1.44, "gap_is_direct": false, "least_direct_gap_eV": 1.47, "density_g_per_cm3": 7.1, "volume_Å3_per_atom": 16.15, "magnetic_order": "antiferromagnetic", "kind_of_order_is_decided_in_this_method": true, "net_moment_μB_per_formula_unit": 0.0, "formation_energy_with_spin_orbit_eV_per_atom": -3.296, "band_gap_with_spin_orbit_eV": 1.37, "dimensions_of_bonding": 3, "is_polar": false, "nearest_neighbours_Å": {"Pu–O": 2.17, "Sr–O": 2.49}, "neighbours": {"Sr": "7 O (6 at 2.49 to 2.65 and 1 at 3.00 Å)", "Pu": "6 O (2 at 2.17 and 4 at 2.31 Å) [PuO₆ octahedron, angles 78 to 102°]", "O1": "2 Pu at 2.31 Å and 3 Sr (1 at 2.49, 1 at 2.65 and 1 at 3.00 Å)", "O2": "1 Pu at 2.17 Å and 4 Sr (2 at 2.54 and 2 at 2.56 Å)"}, "shortest_distances_of_other_pairs_Å": {"Sr–Sr": 3.38, "Pu–Pu": 3.59, "Sr–Pu": 3.71}, "lowest_mixture_of_other_formulas": [{"formula": "SrPuO3", "space_group": "Pnma", "share_of_atoms": 0.714, "formation_energy_eV_per_atom": -3.343, "structure_is_by_analogy": true}, {"formula": "SrO", "space_group": "Fm-3m", "share_of_atoms": 0.286, "formation_energy_eV_per_atom": -2.976, "structure_is_from": "the Materials Project"}], "energy_above_that_mixture_meV_per_atom": -35}, "notes_on_the_results": {"notes": ["Through its 7 O, Sr shares faces with 2 Sr, edges with 3 Sr and 4 Pu, and corners with 6 Sr and 2 Pu. Through its 6 O, Pu shares edges with 8 Sr and 2 Pu, and corners with 4 Sr.", "The formation energy is relative to fcc Sr (ferromagnetic in r²SCAN, unlike the real metal; the moments lower that metal by about 8 meV per Sr atom), distorted δ-Pu (not its usual form, antiferromagnetic in r²SCAN, unlike the real metal) and O₂ molecules.", "The relaxed crystal is itself among the listed phases, one built by analogy with a form of Sr₂CeO₄."]}, "run_times": {"relaxation_and_ground_state": ["The learned potential PET-OMat, first guess at the structure, which DFT may not use (14 atoms): 10 s on 4 vCPUs (Intel Xeon).", "r²SCAN single point, 10 runs (spin-polarised): from 38 s (14 atoms, 48 k-points, light settings) to 93 s (28 atoms, 24 k-points, light settings) on 4 vCPUs (Intel Xeon), summing to 11 min.", "r²SCAN single point, 4 runs (spin-polarised): from 22 s (14 atoms, 192 k-points) to 71 s (28 atoms, 96 k-points) on 16 vCPUs (Intel Xeon), summing to 3.0 min.", "r²SCAN relaxation, 3 runs (spin-polarised): from 72 s (14 atoms, 48 k-points, 6 steps) to 3.0 min (28 atoms, 96 k-points, 4 steps) on 16 vCPUs (Intel Xeon), summing to 6.7 min.", "r²SCAN single point with band energies, 3 runs (28 atoms, spin-polarised): from 39 s (18 k-points, bands at 12 k-points) to 2.4 min (96 k-points, bands at 45 k-points) on 16 vCPUs (Intel Xeon), summing to 4.5 min.", "r²SCAN+SOC single point with band energies (28 atoms, 18 k-points, bands at 12 k-points): 6.8 min on 16 vCPUs (Intel Xeon).", "Together these used 6.3 vCPU-hours."]}}